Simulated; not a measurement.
{"formula": "Fe3RhN", "space_group": "Pm-3m", "property": "magnetocrystalline anisotropy and orbital moments", "method": {"name": "r²SCAN with spin–orbit coupling, by second variation with a local stand-in for r²SCAN's exchange–correlation kernel in the spins' response", "program": "dft", "known_error": "We haven't tested its orbital moments against measurements."}, "notes": ["Orbital moments are means over a site's atoms, within atomic spheres, in second variation, and positive where parallel to the atom's spin.", "The finest k-mesh has 686 points, with 44 empty bands and a smearing of 0.1 eV.", "The remaining notes are on the crystal's structure and ground state.", "r²SCAN can give a metal moments that are too large, or that the real one lacks, and can choose the wrong order."], "caution": "The crystal's structure or ground state is in some doubt; see the notes after the results.", "values": {"anisotropy_constant_MJ_per_m3": null, "spin_magnetisation_T": 1.98, "orbital_moments_μB": {"spins along a": {"Fe": 0.062, "Rh": 0.077, "N": 0.003}}}, "measured": ["Measured: net moment 1.66 μB/atom (from the saturation magnetisation).", "Measured: saturation moment per atom 1.66 μB (powder, saturation magnetisation)."], "structure": {"cell": {"a": 3.837}, "sites": [["Fe", "3c", 0, 0.5, 0.5], ["Rh", "1a", 0, 0, 0], ["N", "1b", 0.5, 0.5, 0.5]], "relaxed_in": "r²SCAN", "starting_structure": "a calculated one from the Materials Project"}, "ground_state": {"method": "r²SCAN", "program": "dft", "energy_above_hull_meV_per_atom": 42, "magnetic_order": "ferromagnetic"}, "notes_on_the_results": {"notes": ["Spin–orbit coupling is added to the collinear state by second variation. In r²SCAN the spin moments within atomic spheres are Fe 2.74, Rh 1.00, N 0.05 μB.", "The crystal and its order are cubic, so to second order in the coupling no direction is favoured. The fourth-order constant that is left isn't calculated. In a metal it is usually some hundredths of a MJ/m³, but can be much more where an atom has a large orbital moment.", "The remaining notes are on the crystal's structure and ground state.", "The ground state leaves out spin–orbit coupling, which is strong on Rh, and can change or remove the moments, and with them the order and any gap."]}, "run_times": {"this_property": ["r²SCAN single point with force-theorem magnetic anisotropy (5 atoms, 686 k-points, spin-polarised): 24 s on 4 vCPUs (AMD EPYC)."]}}